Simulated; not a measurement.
{"material": "amorphous SiO₂/largely crystalline HfO₂ with an oxide layer of 50% Be and 50% V", "family": "dipole layers between amorphous silica and largely crystalline hafnia", "design": {"dopant": "V", "codopant": "Be", "share": 50}, "added_cations_1e14_per_cm2": {"Be": 3.63, "V": 3.63}, "method": "Learned potentials made this structure. NEP89 quenched the two films, and PET-MAD relaxed them, and then, with every mass set to 25 u, melted the middle of the stack at 5000 K, held it at 3200 K for 4.5 ps, cooled it to 1400 K in 9 ps and then to 100 K, and relaxed it. r²SCAN at 500 eV (PAW, Γ point, dipole correction) then relaxed it for up to 12 steps, towards 0.12 eV/Å. Atoms tagged 0 stayed where the potentials put them, and those tagged 2 moved as one body. The undoped stacks' and crystalline oxides' values were calculated beforehand in the DFT code, with the same PAW files. A threshold shift is the vacuum step of a blank, which is the same stack with a layer of HfO₂, less this stack's.", "check_against_measurements": "This method missed its check: for six elements, differences between mean shifts were 0.32 V off, where 0.25 was allowed and predicting no change gives 0.44. That supports a large change's direction, and not its size. The other quantities are unchecked. No measured shift was compared for Be. No measured shift was compared for V.", "limits": "There is no silicon channel, gate metal or fixed charge, and the layer was put at the interface by hand. The potentials have no explicit long-range electrostatics. PET-MAD's energies favour large dipoles more than r²SCAN's do, so it probably exaggerates differences between layers. The slab's free faces can set its gap. The melt's height is fixed by an assumed volume for each oxide, which the added thickness mostly repeats.", "note": "This is one small glass. Its step scatters from glass to glass by 0.6 to 1.2 V, depending on the layer, so only the mean of many is a prediction. A state's shares are as the DFT code divides it among the atoms, and another division would give other shares.", "zero_of_the_shifts": "The blank only adds HfO₂ to HfO₂, which should shift nothing, yet its vacuum step lies 0.26 ± 0.05 V from that of the stack with no layer, for an unknown cause. So the zero of these shifts is unsure by about that much, and those from the blank were mostly more negative than the measured ones.", "threshold_shift_of_all_cells_V": {"mean": 0.004, "standard_error": 0.084, "cells": 123, "mean_from_the_stack_with_no_layer": 0.261}, "r2SCAN": {"vacuum_step_hafnia_less_silica_eV": -1.95, "slab_gap_eV": 1.786, "highest_filled_state_shares": {"O": 0.95, "Si": 0.03, "Hf": 0.0, "V": 0.01, "Be": 0.01}, "lowest_empty_state_shares": {"O": 0.23, "Si": 0.0, "Hf": 0.0, "V": 0.76, "Be": 0.0}, "threshold_shift_V": 1.403, "largest_force_left_eV_per_angstrom": 0.097, "dopants": {"Be": {"effective_coordination_number": 2.91, "oxygen_bond_angstrom": 1.541, "share_of_its_oxygens_on_Si": 0.25, "share_of_its_oxygens_on_Hf": 0.58}, "V": {"effective_coordination_number": 3.97, "oxygen_bond_angstrom": 1.733, "share_of_its_oxygens_on_Si": 0.07, "share_of_its_oxygens_on_Hf": 0.5}}, "Si_O_Si_bridges": 46, "oxygens_on_one_Si": 4, "O_O_bonds": 0}, "structure_from_the_learned_potentials": {"cell_angstrom": [10.5, 10.5, 29.0], "elements": "O O Si Si O O O O O Si O O O Si Si Si O O Si O Si O O Si O Si O Si O O O O O O O Si Si O Si O Si Si Si O O O Si Si O Si O O O O Si O O Si O O O O O O Si O O O O O Si O Hf O O O O Hf Hf Hf O O O O O Hf O Hf O Hf O O O O Hf Hf O O Hf O O O Hf Hf Hf O O O O Hf O O Hf O O Hf Hf O O O O O O O O Hf O Hf O O O O Hf O O O Hf Hf O Hf O O Hf O O O O V O Be V Be O O V O Be Be O O O O O O V O", "tags": "0101110001010011111010110011101101100000001000010100000110111011010100112212122211112121211122221212111212221122211211221221111211121221222112121111111111111111111111", "positions_angstrom": [[4.548, 9.423, 6.341], [9.807, 3.452, 9.434], [1.286, 8.733, 8.95], [0.578, 2.5, 9.824], [3.725, 1.838, 13.431], [3.728, 1.359, 10.886], [8.358, 1.677, 8.511], [8.595, 7.397, 7.805], [8.01, 4.345, 7.616], [4.292, 5.453, 10.16], [7.079, 8.586, 5.852], [0.421, 1.439, 11.03], [4.397, 6.359, 8.728], [4.321, 5.8, 7.232], [6.137, 9.06, 12.978], [3.69, 0.644, 12.345], [8.958, 8.739, 10.097], [7.836, 5.338, 12.326], [9.193, 5.944, 11.654], [0.946, 1.65, 8.493], [9.36, 7.401, 9.224], [2.76, 8.645, 8.263], [5.974, 1.5, 9.751], [2.653, 2.963, 14.035], [8.089, 6.135, 5.625], [7.242, 4.876, 6.272], [6.381, 9.292, 14.603], [4.505, 2.241, 9.773], [4.875, 10.005, 12.525], [6.336, 0.711, 5.369], [7.488, 9.505, 12.186], [2.842, 5.702, 10.905], [6.229, 2.314, 7.409], [3.95, 8.563, 14.874], [7.048, 8.938, 18.561], [0.662, 1.818, 6.882], [0.393, 9.435, 6.275], [3.767, 2.085, 8.343], [6.037, 2.273, 5.811], [2.039, 2.406, 6.307], [8.977, 3.139, 8.08], [6.831, 1.205, 8.409], [0.908, 10.477, 11.531], [0.237, 0.528, 5.976], [6.647, 10.227, 7.788], [4.456, 2.57, 5.67], [3.451, 2.866, 6.926], [8.927, 8.89, 11.732], [1.895, 8.942, 5.834], [1.686, 4.676, 11.485], [9.952, 2.892, 6.798], [6.951, 3.549, 5.3], [3.434, 4.455, 7.208], [9.718, 8.455, 5.682], [8.378, 7.651, 6.217], [4.558, 3.84, 10.004], [1.675, 3.576, 10.281], [3.227, 8.516, 6.689], [10.108, 9.862, 12.26], [0.162, 5.234, 11.782], [2.208, 10.474, 12.504], [3.613, 6.975, 6.361], [2.172, 3.932, 12.822], [5.522, 5.906, 11.083], [6.135, 9.835, 6.291], [8.874, 6.117, 10.064], [0.512, 7.299, 9.127], [9.274, 7.428, 12.324], [0.296, 9.447, 7.888], [5.799, 5.492, 6.665], [6.264, 5.844, 12.532], [1.385, 9.552, 10.302], [1.514, 0.214, 22.171], [5.349, 8.968, 21.692], [6.611, 5.256, 18.072], [0.146, 0.218, 23.644], [1.814, 9.119, 18.386], [9.351, 1.964, 23.271], [1.513, 7.214, 22.17], [9.351, 8.962, 23.274], [2.137, 7.11, 16.326], [6.347, 0.123, 16.742], [1.076, 9.446, 15.378], [9.246, 3.782, 19.612], [5.394, 7.217, 23.65], [7.671, 7.024, 18.16], [8.206, 0.214, 23.699], [5.145, 5.376, 19.544], [2.626, 1.964, 21.887], [10.345, 5.609, 19.626], [3.877, 3.657, 19.78], [9.52, 9.419, 17.543], [0.147, 7.217, 23.644], [8.206, 3.715, 23.698], [4.098, 8.963, 23.275], [6.763, 7.214, 22.176], [4.152, 0.427, 15.854], [0.099, 5.47, 21.686], [0.115, 2.343, 16.215], [7.874, 1.964, 21.888], [0.892, 4.179, 16.586], [9.288, 7.39, 19.502], [7.962, 3.705, 18.081], [1.514, 3.714, 22.17], [5.288, 8.956, 19.559], [8.205, 7.213, 23.7], [5.394, 0.216, 23.648], [7.875, 5.465, 21.887], [9.284, 0.159, 19.827], [5.086, 2.052, 19.614], [7.877, 8.964, 21.888], [5.395, 3.716, 23.65], [4.098, 5.464, 23.276], [3.8, 5.442, 17.989], [1.258, 3.637, 19.961], [4.099, 1.963, 23.277], [7.802, 0.286, 18.398], [6.498, 7.033, 19.981], [0.099, 8.969, 21.687], [5.348, 5.469, 21.692], [4.05, 7.333, 19.74], [0.146, 3.716, 23.642], [2.953, 3.715, 23.698], [6.481, 0.365, 20.015], [9.498, 0.704, 15.473], [10.484, 1.959, 19.558], [6.453, 3.656, 20.044], [6.763, 0.213, 22.176], [3.99, 0.136, 19.42], [9.141, 1.838, 17.952], [6.559, 2.1, 18.047], [2.954, 0.214, 23.698], [2.617, 7.193, 18.333], [0.099, 1.969, 21.685], [2.627, 8.965, 21.884], [1.329, 0.322, 20.059], [9.35, 5.464, 23.272], [6.762, 3.715, 22.176], [5.347, 1.97, 21.692], [2.424, 3.862, 18.173], [7.098, 7.461, 16.364], [2.953, 7.214, 23.697], [0.046, 9.033, 19.527], [2.626, 5.465, 21.886], [4.112, 2.367, 17.637], [9.221, 5.594, 17.761], [5.599, 4.918, 13.633], [9.914, 9.624, 15.81], [3.53, 3.805, 15.084], [4.983, 4.026, 14.653], [4.98, 9.418, 15.988], [2.497, 10.317, 19.132], [1.372, 2.224, 14.704], [8.984, 3.677, 16.248], [5.302, 1.689, 16.561], [4.522, 8.666, 17.478], [9.994, 4.805, 16.65], [7.465, 8.322, 15.232], [1.688, 7.261, 13.707], [6.133, 7.443, 12.934], [1.257, 2.002, 17.904], [1.25, 7.31, 20.085], [8.956, 8.596, 14.911], [1.375, 5.615, 18.418], [2.197, 8.082, 14.956], [5.826, 2.778, 15.456]]}, "structure_after_r2SCAN": {"cell_angstrom": [10.5, 10.5, 29.0], "elements": "O O Si Si O O O O O Si O O O Si Si Si O O Si O Si O O Si O Si O Si O O O O O O O Si Si O Si O Si Si Si O O O Si Si O Si O O O O Si O O Si O O O O O O Si O O O O O Si O Hf O O O O Hf Hf Hf O O O O O Hf O Hf O Hf O O O O Hf Hf O O Hf O O O Hf Hf Hf O O O O Hf O O Hf O O Hf Hf O O O O O O O O Hf O Hf O O O O Hf O O O Hf Hf O Hf O O Hf O O O O V O Be V Be O O V O Be Be O O O O O O V O", "tags": "0101110001010011111010110011101101100000001000010100000110111011010100112212122211112121211122221212111212221122211211221221111211121221222112121111111111111111111111", "positions_angstrom": [[4.548, 9.423, 6.341], [9.812, 3.456, 9.432], [1.286, 8.733, 8.95], [0.621, 2.553, 9.804], [3.795, 1.945, 13.447], [3.734, 1.498, 10.896], [8.358, 1.677, 8.511], [8.595, 7.397, 7.805], [8.01, 4.345, 7.616], [4.352, 5.512, 10.165], [7.079, 8.586, 5.852], [0.558, 1.514, 11.034], [4.397, 6.359, 8.728], [4.321, 5.8, 7.232], [6.264, 9.279, 12.941], [3.762, 0.773, 12.339], [9.018, 8.804, 10.063], [7.885, 5.507, 12.372], [9.25, 6.056, 11.673], [0.946, 1.65, 8.493], [9.367, 7.436, 9.214], [2.76, 8.645, 8.263], [5.978, 1.518, 9.748], [2.788, 3.127, 14.022], [8.089, 6.135, 5.625], [7.242, 4.876, 6.272], [6.59, 9.629, 14.538], [4.536, 2.304, 9.751], [4.992, 10.194, 12.492], [6.336, 0.711, 5.369], [7.605, 9.666, 12.116], [2.905, 5.77, 10.901], [6.229, 2.314, 7.409], [4.187, 8.999, 14.95], [7.338, 9.456, 18.644], [0.662, 1.818, 6.882], [0.393, 9.435, 6.275], [3.767, 2.085, 8.343], [6.037, 2.273, 5.811], [2.039, 2.406, 6.307], [8.977, 3.139, 8.08], [6.831, 1.205, 8.409], [1.016, 10.539, 11.509], [0.237, 0.528, 5.976], [6.647, 10.227, 7.788], [4.456, 2.57, 5.67], [3.451, 2.866, 6.926], [9.026, 9.003, 11.689], [1.895, 8.942, 5.834], [1.733, 4.76, 11.453], [9.952, 2.892, 6.798], [6.951, 3.549, 5.3], [3.434, 4.455, 7.208], [9.718, 8.455, 5.682], [8.378, 7.651, 6.217], [4.636, 3.903, 9.987], [1.686, 3.678, 10.233], [3.227, 8.516, 6.689], [10.203, 9.962, 12.236], [0.219, 5.333, 11.794], [2.312, 10.536, 12.493], [3.613, 6.975, 6.361], [2.262, 4.032, 12.784], [5.573, 6.025, 11.08], [6.135, 9.835, 6.291], [8.881, 6.182, 10.095], [0.512, 7.299, 9.127], [9.364, 7.551, 12.316], [0.296, 9.447, 7.888], [5.799, 5.492, 6.665], [6.327, 6.063, 12.521], [1.431, 9.569, 10.293], [1.801, 0.742, 22.2], [5.636, 9.496, 21.721], [6.909, 5.784, 18.112], [0.432, 0.745, 23.673], [2.118, 9.629, 18.419], [9.638, 2.491, 23.3], [1.8, 7.742, 22.199], [9.638, 9.49, 23.303], [2.394, 7.567, 16.358], [6.648, 0.578, 16.738], [1.309, 9.886, 15.394], [9.538, 4.311, 19.626], [5.681, 7.745, 23.679], [7.968, 7.552, 18.204], [8.492, 0.741, 23.728], [5.433, 5.891, 19.567], [2.913, 2.492, 21.916], [10.641, 6.12, 19.646], [4.168, 4.166, 19.802], [9.804, 9.845, 17.585], [0.433, 7.744, 23.673], [8.492, 4.242, 23.727], [4.385, 9.49, 23.304], [7.049, 7.742, 22.205], [4.444, 0.848, 15.9], [0.385, 5.997, 21.716], [0.333, 2.816, 16.291], [8.161, 2.492, 21.917], [1.147, 4.641, 16.617], [9.584, 7.899, 19.555], [8.23, 4.221, 18.112], [1.8, 4.242, 22.199], [5.566, 9.47, 19.597], [8.492, 7.741, 23.73], [5.681, 0.744, 23.678], [8.161, 5.993, 21.916], [9.581, 0.664, 19.847], [5.384, 2.562, 19.634], [8.163, 9.491, 21.917], [5.681, 4.244, 23.679], [4.385, 5.991, 23.305], [4.092, 5.936, 18.008], [1.548, 4.154, 19.996], [4.386, 2.49, 23.306], [8.091, 0.787, 18.423], [6.792, 7.543, 20.014], [0.386, 9.496, 21.716], [5.635, 5.996, 21.722], [4.341, 7.833, 19.772], [0.432, 4.243, 23.671], [3.24, 4.242, 23.727], [6.78, 0.902, 20.044], [9.694, 1.141, 15.583], [10.776, 2.474, 19.597], [6.747, 4.166, 20.06], [7.05, 0.741, 22.206], [4.278, 0.642, 19.449], [9.428, 2.353, 18.004], [6.85, 2.587, 18.048], [3.24, 0.741, 23.728], [2.908, 7.693, 18.361], [0.385, 2.496, 21.714], [2.914, 9.492, 21.913], [1.627, 0.839, 20.091], [9.637, 5.992, 23.301], [7.049, 4.242, 22.205], [5.634, 2.497, 21.721], [2.706, 4.356, 18.202], [7.284, 8.046, 16.45], [3.24, 7.741, 23.726], [0.338, 9.541, 19.551], [2.913, 5.992, 21.915], [4.411, 2.836, 17.667], [9.519, 6.128, 17.772], [5.646, 5.204, 13.652], [10.155, 10.064, 15.842], [3.687, 3.967, 15.052], [5.116, 4.274, 14.654], [5.278, 9.831, 16.017], [2.781, 10.845, 19.146], [1.505, 2.486, 14.767], [9.222, 4.183, 16.28], [5.573, 2.12, 16.576], [4.819, 9.13, 17.525], [10.254, 5.296, 16.663], [7.706, 8.773, 15.239], [1.966, 7.66, 13.74], [6.201, 7.667, 12.902], [1.545, 2.49, 17.952], [1.546, 7.821, 20.108], [9.2, 9.017, 14.956], [1.673, 6.111, 18.445], [2.433, 8.52, 14.978], [6.096, 3.17, 15.431]]}, "run_times": ["melt and quench of 2 cells with the learned potential PET-MAD, 64 runs (166 atoms): 1,975 to 5,824 s each on 4 vCPUs (AMD EPYC, Intel Xeon).", "r²SCAN relaxation, 127 runs (166 atoms): 112 to 1,187 s each on 16 vCPUs (AMD EPYC, Intel Xeon).", "HSE06 single point, 4 runs (166 atoms): 580 to 856 s each on 16 vCPUs (AMD EPYC, Intel Xeon)."]}